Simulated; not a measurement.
{"formula": "Tl2CuF4", "space_group": "I4/mmm", "property": "magnetic ground state among collinear orders", "method": {"name": "r²SCAN", "program": "dft", "known_error": "On insulators without a U in our tests, it told rightly whether a magnet has a net moment or is an antiferromagnet in 124 of 135, missed measured ordered moments by 0.4 μB on average, and gave an order to 9 of 22 that really have none. Its competing phases and elements may have used any of our builds. Put on one zero, their energies agreed within 0.13 meV per atom in nine of ten, but about one magnetic run in fifty ended in another state."}, "notes": ["The moments are spins alone, and a site's is that within a sphere whose radius is about 0.4 of its atom's shortest bond.", "A label such as F2 counts that element's sites, in the structure's order.", "The values with spin–orbit coupling rest on a further run, with no atom moved and the spins started along c. All the others leave it out."], "caution": "Some of these results are doubtful; see the notes after them.", "structure": {"cell": {"a": 4.187, "c": 13.504}, "sites": [["Tl", "4e", 0, 0, 0.3569], ["Cu", "2a", 0, 0, 0], ["F", "4c", 0, 0.5, 0], ["F", "4e", 0, 0, 0.1394]], "relaxed_in": "r²SCAN", "starting_structure": "a calculated one from the Materials Project"}, "values": {"magnetic_order": "antiferromagnetic", "kind_of_order_is_decided_in_this_method": true, "net_moment_μB_per_formula_unit": 0.0, "site_moments_μB": {"Cu": [0.74, -0.74], "F2": [0.06, -0.06]}, "with_spin_orbit": {"sizes_of_spin_moments_μB": {"Cu": 0.74}}, "without_it_on_the_same_k_points": {"sizes_of_spin_moments_μB": {"Cu": 0.74}}, "list_of_orders": [{"order": "the ground state's order (spins opposed in half of the Cu–Cu pairs at 4.17 Å and half at 7.39 Å)", "energy_meV_per_magnetic_atom": -1.5}, {"order": "parallel spins", "energy_meV_per_magnetic_atom": 0}, {"order": "spins opposed in none of the Cu–Cu pairs at 4.17 Å and all at 7.39 Å", "energy_meV_per_magnetic_atom": 0.8}, {"order": "spins opposed in all of the Cu–Cu pairs at 4.17 Å and half at 7.39 Å", "energy_meV_per_magnetic_atom": 1.6}]}, "ground_state": {"method": "r²SCAN", "program": "dft", "energy_above_hull_meV_per_atom": 13}, "notes_on_the_results": {"notes": ["By their coarse meshes of k-points, the list's energies can be several meV off.", "The crystal lies 13 meV per atom above another structure of this formula, one from our own calculations in space group Cmce.", "Spins are opposed in half of the Cu–Cu pairs at 4.19 Å and in all at 5.92 Å. The spins form alternating (101) layers, 4.0 Å apart. The pairs that F bridges at over 140° are Cu–F–Cu at 4.19 Å (180°), half opposed.", "This is the lowest state found from five collinear starts. The list's distances and energies, per Cu, are from rougher runs with fewer k-points, on the structure relaxed from parallel spins. With the two compared states relaxed and with the full k-points, this state lies 4.3 meV per Cu below parallel spins. The list leaves out the state without moments, which lies at +388. In the list, the states at 0 and +0.8 are metals.", "In its magnetic order, a distortion strains the crystal by up to 1.8%, which is averaged out in the structure that is given. Before that averaging, Cu has 6 F (2 at 1.88, 2 at 2.06 and 2 at 2.13 Å).", "Without a U, the gap in r²SCAN of a compound with moments on an open d shell can be several times too narrow."]}}